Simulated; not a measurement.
{"formula": "Gd3CuO6", "space_group": "P-1", "property": "band gap and magnetic moments under pressure", "method": {"name": "r²SCAN, from cells of slightly less and more volume with the shape and atoms relaxed, at 0 K", "program": "dft", "known_error": "In our tests of r²SCAN on nine mostly stiff crystals without moments, the gap's dE/d ln V was on average 1.0 eV from the measured one and its dE/dP 7 meV per GPa, though a soft crystal's error per GPa can be many times that, and those tests say nothing of a magnet's slopes."}, "notes": ["The remaining notes are on the crystal's structure and ground state.", "r²SCAN can choose the wrong magnetic order, or give one to a crystal that really has none."], "values": {"gap_slope_with_pressure_meV_per_GPa": 10.4, "gap_slope_with_log_volume_eV": -1.35, "least_direct_gap_slope_with_log_volume_eV": -1.64, "log_moment_slope_with_log_volume": 0.02, "hydrostatic_bulk_modulus_GPa": 130}, "structure": {"cell": {"a": 3.682, "b": 5.452, "c": 6.823, "alpha": 91.61, "beta": 102.54, "gamma": 91.09}, "sites": [["Gd", "1a", 0, 0, 0], ["Gd", "2i", 0.3907, 0.4716, 0.728], ["Cu", "1b", 0, 0, 0.5], ["O", "2i", 0.1238, 0.796, 0.308], ["O", "2i", 0.1424, 0.2782, 0.3778], ["O", "2i", 0.4861, 0.7436, 0.9848]], "relaxed_in": "r²SCAN", "starting_structure": "a calculated one, made by putting other elements into a structure from the Materials Project or the Crystallography Open Database and relaxing it with the learned potential PET-OMat"}, "ground_state": {"method": "r²SCAN", "program": "dft", "energy_above_hull_meV_per_atom": 14, "band_gap_eV": 0.98, "magnetic_order": "antiferromagnetic"}, "notes_on_the_results": {"notes": ["With 2% less and more volume (steps of 0.02 in ln V), and the shape and atoms relaxed, in the same magnetic order, the pressure changes by +2.64 and −2.58 GPa, which is a bulk modulus of 130 GPa. Each 1% of volume changes a by 0.11%, b by 0.24% and c by 0.58%, and the angles too.", "The r²SCAN gap changes by +25 meV when squeezed and by −29 meV when stretched, so dE/d ln V is −1.35 eV and dE/dP is 10.4 meV per GPa.", "The least direct gap changes by +31 meV when squeezed and by −35 meV when stretched, so its dE/d ln V is −1.64 eV and its dE/dP is 12.6 meV per GPa.", "The integral of the spin density's size, which is 2.11 μB per atom, changes by −0.05% when squeezed and by +0.04% when stretched, so d ln m/d ln V is 0.02.", "The remaining notes are on the crystal's structure and ground state.", "At its size, the gap in r²SCAN is typically 20 to 40% too narrow, by our tests, and can be under half the real one."]}, "run_times": {"this_property": ["r²SCAN relaxation in a fixed cell, 11 runs (20 atoms, 150 k-points, spin-polarised): from 50 s (2 steps) to 86 s (4 steps) on 16 vCPUs (AMD EPYC), summing to 13 min.", "r²SCAN single point with band energies, 3 runs (20 atoms, 150 k-points, bands at 70 k-points, spin-polarised): 41 s each on 16 vCPUs (AMD EPYC), summing to 2.0 min.", "Together these used 4.1 vCPU-hours."]}}